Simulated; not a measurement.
{"material": "Pnma Co₂Si(100) on P2₁/m TaS₃(10-1)", "family": "joints between two conductors", "design": {"substrate": "TaS3", "film": "Co2Si", "fit": 1}, "method": "One abrupt interface between two stoichiometric slabs in vacuum, at 0 K, with the film strained to the substrate. Indices are on the axes of each space group's standard setting. Each crystal was relaxed beforehand in r²SCAN+rVV10 in VASP. The learned potential PET-MAD ranked its faces and endings, and with D3 chose the arrangement, and but for magnetic metals and some other magnets set the film's thinning and inner displacements and each slab's far face, which DFT holds as they are. r²SCAN+rVV10 in our DFT code (PAW, 480 eV, dipole correction) relaxed up to 6 Å on each side of the interface, and the same atoms of each slab alone, for up to three pairs of endings. The values are those of the pair with the highest work of separation less the cost of its two cuts, which is the potential's less what the bare slabs gain in DFT.", "check_against_measurements": {"summary": "The works were compared with published values for 30 pairs. The 6 pairs of solid elements, whose values rest on estimated surface energies, were 0.27 J/m² off (root mean square), but the 24 of a metal on a carbide, nitride or boride, mostly measured as liquid drops and then raised by 28% (the median by which the solid metals' calculated surface energies exceed their liquids' measured surface tensions), were 1.3 J/m² too high on average, and their differences hardly beat predicting none (1.15 against 1.26 J/m²). The work functions of 41 faces, nearly all of elements, were 0.31 eV off, and 0.11 eV too low on average. Works between other compounds, and the distance, are unchecked. About a fifth of the library was added after this comparison: most of its magnets, ordered alloys and semimetals, every crystal of over 24 atoms, and those with Pr, Nd or a noble gas.", "properties": {"work of separation": {"bar": "missed, with an error in a change of 1.18 J/m², against a bar of 0.45 and 1.44 for predicting no change", "least_change_taken_as_resolved": "1.45 J/m²"}, "contact potential": {"bar": "missed, with an error in a change of 0.41 eV, against a bar of 0.30 and 0.82 for predicting no change", "least_change_taken_as_resolved": "0.45 eV"}}}, "warnings": ["Co₂Si is taken to have no magnetic order, and so has no spin here, whether or not r²SCAN would give it a moment.", "Nothing tests how far the two crystals would react in time, or whether this interface could be grown. Other faces, endings or oxygen contents can give very different values."], "substrate": {"formula": "TaS3", "space_group": "P2_1/m", "lattice_lengths_A": [9.538, 3.348, 14.719], "face": "(10-1)", "cells_in_the_ending": 1, "outer_planes_before_relaxing": "S, S₃ at 0.7 Å, S at 1.0 Å, S at 1.4 Å", "on_the_relaxed_bare_face": "each element's outermost atom lies at a depth of 0.0 Å for S and 1.9 Å for Ta", "bare_work_function_eV": 4.91}, "film": {"formula": "Co2Si", "space_group": "Pnma", "lattice_lengths_A": [4.798, 3.659, 6.982], "face": "(100)", "cells_in_the_ending": 1, "outer_planes_before_relaxing": "Co, Co at 0.4 Å, CoSi at 1.1 Å, CoSi at 1.7 Å", "on_the_relaxed_bare_face": "each element's outermost atom lies at a depth of 0.0 Å for Co and 0.7 Å for Si", "note": "The lattice lengths are the unstrained crystal's, and the bare levels the strained film's.", "bare_work_function_eV": 4.09}, "fit": "4 cells of Co₂Si(100) on 2 of TaS₃(10-1), with [001] along [010], in 100.1 Å² and 216 atoms; the film is strained by +2.1% and −4.1% in the plane and +0.9% along its normal", "values": {"work_of_separation_J_per_m2": 2.1, "shortest_distance_across_A": 2.04, "contact_potential_eV": -0.82}, "standard_errors": {}, "definitions": {"work_of_separation_J_per_m2": "The energy to part the interface into two relaxed slabs, with the film still strained.", "shortest_distance_across_A": "The shortest distance between an atom of the substrate and one of the film.", "contact_potential_eV": "The film's work function less the substrate's, on the bare faces that join."}, "search": ["the learned potential PET-MAD, with D3's dispersion, relaxed 30 placings of 3 pairs of endings, and has a work of separation of 2.27 J/m² for this one", "TaS₃ ends, before relaxing and in one cell of its face, in S, S₃ at 0.7 Å, S at 1.0 Å, S at 1.4 Å", "Co₂Si ends, before relaxing and in one cell of its face, in Co, Co at 0.4 Å, CoSi at 1.1 Å, CoSi at 1.7 Å"], "other_endings": ["in the same DFT with Co₂Si ending in Co, CoSi at 0.7 Å, CoSi at 1.3 Å, Co at 2.0 Å, which ranks 0.41 J/m² behind: contact potential −0.47 eV and work of separation 1.64 J/m², with a bare work function of 4.44 eV for Co₂Si and Co–S nearest across (its joined cell's furthest atom, of Co, moved 0.60 Å)", "in the same DFT with Co₂Si ending in CoSi, CoSi at 0.7 Å, Co at 1.4 Å, Co at 1.8 Å, which ranks 1.00 J/m² behind: contact potential −0.12 eV and work of separation 1.11 J/m², with a bare work function of 4.79 eV for Co₂Si and Co–S nearest across (its joined cell's furthest atom, of S, moved 0.74 Å)"], "bonding": "shortest distance across 2.04 Å (Co–S, the film's atom first); contacts within 1.17 times their covalent radii and 0.7 Å of both atoms' shortest: Co–S 19.0 per nm² at 2.04–2.27 Å, Si–S 1.0 per nm² at 2.37 Å", "structure": {"cell_A": [[6.695, 0.0, 0.0], [0.0, 14.946, 0.0], [0.0, 0.0, 43.2]], "symbols": "S S S S S S Ta Ta Ta S S S S S S Ta Ta Ta S S S S S S S S S S S S Ta Ta Ta S S S S S S Ta Ta Ta S S S S S S S S S S S S Ta Ta Ta S S S S S S Ta Ta Ta S S S S S S S S S S S S Ta Ta Ta S S S S S S Ta Ta Ta S S S S S S Co Si Si Co Co Co Co Si Si Co Co Co Co Si Si Co Co Co Co Si Si Co Co Co Co Si Si Co Co Co Co Si Si Co Co Co Co Si Si Co Co Co Co Si Si Co Co Co Co Si Si Co Co Co Co Si Si Co Co Co Co Si Si Co Co Co Co Si Si Co Co Co Co Si Si Co Co Co Co Si Si Co Co Co Co Si Si Co Co Co Co Si Si Co Co Co Co Si Si Co Co Co Co Si Si Co Co Co Co Si Si Co Co Co Co Si Si Co Co Co", "substrate_atoms": 96, "positions_from_the_learned_potential_A": [[0.84, 9.72, 7.42], [2.51, 0.21, 8.13], [2.51, 3.02, 8.16], [2.51, 12.33, 8.24], [2.51, 5.11, 8.43], [0.84, 8.16, 8.78], [2.51, 9.97, 9.28], [0.84, 13.84, 9.36], [0.84, 3.89, 9.85], [0.84, 1.41, 10.55], [0.84, 11.24, 10.6], [0.84, 6.19, 10.97], [2.51, 13.89, 11.24], [2.51, 8.82, 11.61], [2.51, 3.73, 11.68], [2.51, 1.25, 12.38], [2.51, 6.22, 12.85], [0.84, 10.09, 12.92], [2.51, 11.91, 13.4], [0.84, 0.04, 13.79], [0.84, 7.74, 13.98], [0.84, 2.12, 14.05], [0.84, 4.91, 14.1], [2.51, 10.36, 14.77], [0.84, 12.99, 16.4], [2.51, 3.5, 17.08], [2.51, 6.28, 17.12], [2.51, 0.66, 17.2], [2.51, 8.37, 17.38], [0.84, 11.44, 17.77], [2.51, 13.26, 18.25], [0.84, 2.19, 18.32], [0.84, 7.15, 18.8], [0.85, 4.64, 19.52], [0.86, 14.59, 19.5], [0.82, 9.37, 20.1], [2.52, 2.21, 20.16], [2.57, 12.18, 20.49], [2.49, 6.9, 20.72], [2.42, 4.37, 21.47], [2.5, 9.2, 21.94], [0.96, 13.5, 21.79], [2.57, 0.37, 22.25], [0.83, 2.87, 22.65], [0.83, 10.92, 22.69], [0.72, 5.55, 22.92], [0.41, 8.29, 23.74], [2.56, 13.02, 23.66], [4.18, 9.72, 7.42], [5.86, 0.21, 8.13], [5.86, 3.02, 8.16], [5.86, 12.33, 8.24], [5.86, 5.11, 8.43], [4.18, 8.16, 8.78], [5.86, 9.97, 9.28], [4.18, 13.84, 9.36], [4.18, 3.89, 9.85], [4.19, 1.41, 10.55], [4.18, 11.24, 10.6], [4.18, 6.19, 10.97], [5.86, 13.89, 11.24], [5.86, 8.82, 11.61], [5.86, 3.73, 11.68], [5.86, 1.25, 12.38], [5.86, 6.22, 12.85], [4.18, 10.09, 12.92], [5.86, 11.91, 13.4], [4.18, 0.04, 13.79], [4.18, 7.74, 13.98], [4.18, 2.12, 14.05], [4.18, 4.91, 14.1], [5.86, 10.36, 14.77], [4.18, 12.99, 16.4], [5.86, 3.5, 17.08], [5.86, 6.28, 17.12], [5.86, 0.66, 17.2], [5.86, 8.37, 17.38], [4.18, 11.44, 17.77], [5.86, 13.26, 18.25], [4.18, 2.19, 18.32], [4.18, 7.15, 18.8], [4.15, 4.62, 19.57], [4.18, 14.57, 19.53], [4.15, 9.37, 20.07], [5.86, 2.16, 20.18], [5.89, 12.23, 20.51], [5.85, 6.9, 20.68], [5.91, 4.36, 21.37], [5.82, 9.2, 21.93], [4.19, 13.42, 21.86], [5.88, 0.32, 22.18], [4.25, 3.08, 22.85], [4.22, 10.83, 22.78], [4.21, 5.2, 22.94], [4.18, 7.98, 23.42], [6.01, 13.61, 23.6], [3.51, 0.41, 35.78], [5.72, 0.41, 35.59], [2.38, 2.28, 35.23], [0.12, 2.28, 34.95], [4.54, 2.28, 34.47], [1.48, 0.41, 34.22], [5.89, 0.41, 33.35], [3.63, 0.41, 33.42], [0.31, 2.28, 32.74], [2.55, 2.28, 32.78], [4.85, 2.28, 32.03], [1.13, 0.41, 31.74], [3.44, 0.41, 31.1], [5.68, 0.41, 30.91], [2.33, 2.28, 30.47], [0.1, 2.28, 30.33], [4.44, 2.29, 29.64], [1.52, 0.45, 29.34], [5.89, 0.44, 28.63], [3.66, 0.45, 28.54], [0.33, 2.3, 28.02], [2.54, 2.3, 27.84], [4.9, 2.33, 27.2], [1.09, 0.39, 26.89], [3.43, 0.45, 26.3], [5.61, 0.44, 26.01], [2.32, 2.24, 25.52], [0.12, 2.26, 25.61], [4.49, 2.34, 24.85], [1.79, 14.93, 24.29], [3.51, 4.14, 35.78], [5.72, 4.15, 35.59], [2.38, 6.01, 35.23], [0.12, 6.01, 34.95], [4.54, 6.01, 34.47], [1.48, 4.14, 34.22], [5.89, 4.15, 33.35], [3.63, 4.14, 33.42], [0.31, 6.01, 32.74], [2.55, 6.01, 32.78], [4.85, 6.01, 32.03], [1.13, 4.15, 31.74], [3.44, 4.14, 31.1], [5.68, 4.15, 30.91], [2.33, 6.01, 30.47], [0.1, 6.02, 30.33], [4.47, 5.97, 29.63], [1.56, 4.14, 29.31], [5.93, 4.13, 28.68], [3.7, 4.12, 28.44], [0.38, 6.01, 28.1], [2.6, 6.01, 27.93], [4.99, 5.87, 27.15], [1.04, 4.24, 26.83], [3.45, 4.15, 26.17], [5.7, 4.27, 25.63], [2.3, 6.01, 25.72], [0.28, 6.42, 24.86], [4.36, 6.22, 24.75], [1.14, 4.09, 24.4], [3.51, 7.88, 35.78], [5.72, 7.88, 35.59], [2.38, 9.75, 35.23], [0.12, 9.75, 34.95], [4.54, 9.75, 34.47], [1.48, 7.88, 34.22], [5.89, 7.88, 33.35], [3.63, 7.88, 33.42], [0.31, 9.75, 32.74], [2.55, 9.75, 32.78], [4.85, 9.75, 32.03], [1.13, 7.88, 31.74], [3.44, 7.88, 31.1], [5.68, 7.89, 30.91], [2.33, 9.75, 30.47], [0.1, 9.76, 30.33], [4.48, 9.75, 29.66], [1.49, 7.86, 29.36], [5.88, 7.85, 28.58], [3.64, 7.87, 28.72], [0.32, 9.71, 28.04], [2.57, 9.74, 28.04], [4.91, 9.78, 27.21], [1.18, 7.84, 26.89], [3.58, 7.88, 26.5], [5.73, 7.83, 26.17], [2.35, 9.78, 25.86], [0.12, 9.65, 25.46], [4.32, 9.75, 24.71], [2.31, 8.02, 24.47], [3.51, 11.62, 35.78], [5.72, 11.62, 35.59], [2.38, 13.49, 35.23], [0.12, 13.49, 34.95], [4.54, 13.49, 34.47], [1.48, 11.62, 34.22], [5.89, 11.62, 33.35], [3.63, 11.62, 33.42], [0.31, 13.49, 32.74], [2.55, 13.48, 32.78], [4.85, 13.49, 32.03], [1.13, 11.62, 31.74], [3.44, 11.62, 31.1], [5.68, 11.62, 30.91], [2.33, 13.48, 30.47], [0.1, 13.49, 30.33], [4.47, 13.5, 29.66], [1.52, 11.61, 29.38], [5.9, 11.61, 28.66], [3.68, 11.62, 28.59], [0.28, 13.5, 28.05], [2.54, 13.49, 28.08], [4.85, 13.49, 27.24], [1.05, 11.58, 26.98], [3.45, 11.65, 26.34], [5.63, 11.53, 25.89], [2.18, 13.47, 25.96], [6.67, 13.46, 25.54], [4.27, 13.54, 24.83], [1.49, 11.52, 24.65]], "relaxed_positions_A": [[0.84, 9.72, 7.42], [2.51, 0.21, 8.13], [2.51, 3.02, 8.16], [2.51, 12.33, 8.24], [2.51, 5.11, 8.43], [0.84, 8.16, 8.78], [2.51, 9.97, 9.28], [0.84, 13.84, 9.36], [0.84, 3.89, 9.85], [0.84, 1.41, 10.55], [0.84, 11.24, 10.6], [0.84, 6.19, 10.97], [2.51, 13.89, 11.24], [2.51, 8.82, 11.61], [2.51, 3.73, 11.68], [2.51, 1.25, 12.38], [2.51, 6.22, 12.85], [0.84, 10.09, 12.92], [2.51, 11.91, 13.4], [0.84, 0.04, 13.79], [0.84, 7.74, 13.98], [0.84, 2.12, 14.05], [0.84, 4.91, 14.1], [2.51, 10.36, 14.77], [0.84, 12.99, 16.4], [2.51, 3.5, 17.08], [2.51, 6.28, 17.12], [2.51, 0.66, 17.2], [2.51, 8.37, 17.38], [0.84, 11.44, 17.77], [2.51, 13.26, 18.25], [0.84, 2.19, 18.32], [0.84, 7.15, 18.8], [0.86, 4.64, 19.5], [0.85, 14.58, 19.51], [0.81, 9.38, 20.1], [2.52, 2.18, 20.15], [2.56, 12.16, 20.48], [2.5, 6.89, 20.69], [2.44, 4.34, 21.44], [2.49, 9.21, 21.96], [0.91, 13.46, 21.78], [2.53, 0.35, 22.35], [0.85, 2.84, 22.59], [0.82, 10.92, 22.7], [0.78, 5.53, 22.9], [0.33, 8.19, 23.77], [2.55, 13.03, 23.71], [4.18, 9.72, 7.42], [5.86, 0.21, 8.13], [5.86, 3.02, 8.16], [5.86, 12.33, 8.24], [5.86, 5.11, 8.43], [4.18, 8.16, 8.78], [5.86, 9.97, 9.28], [4.18, 13.84, 9.36], [4.18, 3.89, 9.85], [4.19, 1.41, 10.55], [4.18, 11.24, 10.6], [4.18, 6.19, 10.97], [5.86, 13.89, 11.24], [5.86, 8.82, 11.61], [5.86, 3.73, 11.68], [5.86, 1.25, 12.38], [5.86, 6.22, 12.85], [4.18, 10.09, 12.92], [5.86, 11.91, 13.4], [4.18, 0.04, 13.79], [4.18, 7.74, 13.98], [4.18, 2.12, 14.05], [4.18, 4.91, 14.1], [5.86, 10.36, 14.77], [4.18, 12.99, 16.4], [5.86, 3.5, 17.08], [5.86, 6.28, 17.12], [5.86, 0.66, 17.2], [5.86, 8.37, 17.38], [4.18, 11.44, 17.77], [5.86, 13.26, 18.25], [4.18, 2.19, 18.32], [4.18, 7.15, 18.8], [4.17, 4.62, 19.57], [4.17, 14.57, 19.54], [4.15, 9.37, 20.08], [5.86, 2.14, 20.17], [5.87, 12.21, 20.51], [5.85, 6.9, 20.67], [5.94, 4.35, 21.37], [5.83, 9.19, 21.98], [4.16, 13.4, 21.89], [5.84, 0.27, 22.26], [4.29, 3.04, 22.86], [4.22, 10.84, 22.79], [4.22, 5.19, 22.95], [4.1, 7.99, 23.49], [6.01, 13.56, 23.65], [3.46, 0.38, 35.86], [5.67, 0.39, 35.67], [2.33, 2.25, 35.31], [0.07, 2.25, 35.03], [4.5, 2.25, 34.55], [1.43, 0.38, 34.3], [5.84, 0.39, 33.43], [3.58, 0.38, 33.5], [0.26, 2.25, 32.82], [2.5, 2.25, 32.86], [4.8, 2.25, 32.11], [1.08, 0.38, 31.82], [3.39, 0.38, 31.18], [5.63, 0.39, 30.99], [2.28, 2.25, 30.56], [0.05, 2.26, 30.41], [4.38, 2.26, 29.71], [1.5, 0.44, 29.37], [5.86, 0.41, 28.72], [3.63, 0.45, 28.5], [0.28, 2.28, 28.12], [2.45, 2.29, 27.73], [4.85, 2.29, 27.28], [1.07, 0.31, 26.93], [3.4, 0.42, 26.27], [5.59, 0.43, 26.03], [2.39, 2.23, 25.39], [0.19, 2.26, 25.81], [4.58, 2.36, 24.88], [1.7, 14.88, 24.36], [3.46, 4.12, 35.86], [5.67, 4.12, 35.67], [2.33, 5.99, 35.31], [0.07, 5.99, 35.03], [4.5, 5.99, 34.55], [1.43, 4.12, 34.3], [5.84, 4.12, 33.43], [3.58, 4.12, 33.5], [0.26, 5.99, 32.82], [2.5, 5.99, 32.86], [4.8, 5.99, 32.11], [1.08, 4.12, 31.82], [3.39, 4.12, 31.18], [5.63, 4.12, 30.99], [2.28, 5.99, 30.56], [0.05, 5.99, 30.41], [4.42, 5.95, 29.71], [1.53, 4.1, 29.34], [5.87, 4.11, 28.76], [3.66, 4.08, 28.48], [0.33, 5.99, 28.18], [2.56, 5.97, 27.99], [4.94, 5.86, 27.21], [0.99, 4.32, 26.85], [3.41, 4.14, 26.23], [5.67, 4.28, 25.63], [2.28, 6.0, 25.76], [0.23, 6.33, 24.95], [4.32, 6.2, 24.78], [1.09, 3.99, 24.38], [3.46, 7.86, 35.86], [5.67, 7.86, 35.67], [2.33, 9.72, 35.31], [0.07, 9.73, 35.03], [4.5, 9.72, 34.55], [1.43, 7.86, 34.3], [5.84, 7.86, 33.43], [3.58, 7.86, 33.5], [0.26, 9.73, 32.82], [2.5, 9.72, 32.86], [4.8, 9.73, 32.11], [1.08, 7.86, 31.82], [3.39, 7.86, 31.18], [5.63, 7.86, 30.99], [2.28, 9.72, 30.56], [0.05, 9.73, 30.41], [4.43, 9.72, 29.73], [1.45, 7.84, 29.41], [5.83, 7.82, 28.65], [3.59, 7.84, 28.76], [0.28, 9.68, 28.12], [2.52, 9.71, 28.09], [4.88, 9.75, 27.26], [1.14, 7.83, 26.94], [3.54, 7.87, 26.54], [5.69, 7.78, 26.21], [2.26, 9.74, 25.9], [0.05, 9.6, 25.45], [4.22, 9.78, 24.73], [2.23, 7.99, 24.5], [3.46, 11.59, 35.86], [5.67, 11.59, 35.67], [2.33, 13.46, 35.31], [0.07, 13.46, 35.03], [4.5, 13.46, 34.55], [1.43, 11.59, 34.3], [5.84, 11.59, 33.43], [3.58, 11.59, 33.5], [0.26, 13.46, 32.82], [2.5, 13.46, 32.86], [4.8, 13.46, 32.11], [1.08, 11.59, 31.82], [3.39, 11.59, 31.18], [5.63, 11.6, 30.99], [2.28, 13.46, 30.56], [0.05, 13.47, 30.41], [4.42, 13.49, 29.72], [1.47, 11.58, 29.43], [5.86, 11.59, 28.74], [3.64, 11.59, 28.65], [0.25, 13.46, 28.13], [2.51, 13.47, 28.15], [4.82, 13.47, 27.28], [0.98, 11.54, 27.01], [3.39, 11.58, 26.43], [5.57, 11.5, 25.92], [2.18, 13.41, 26.02], [6.66, 13.43, 25.6], [4.27, 13.39, 24.88], [1.46, 11.51, 24.68]], "largest_force_eV_per_A": 0.027}, "notes_on_the_results": {"warnings": ["Co₂Si relaxed to a volume 6% under that of the measured structure from which it started."]}, "run_times": ["structure search with the learned potential PET-MAD and D3 (216 atoms): 727 s on 16 vCPUs (AMD EPYC).", "r²SCAN+rVV10 relaxation of a slab in our DFT code, 7 runs (96 to 216 atoms): 116 to 3,749 s each on 16 vCPUs (AMD EPYC, Intel Xeon).", "r²SCAN+rVV10 single point of a slab in our DFT code, 7 runs (96 to 216 atoms): 118 to 1,748 s each on 16 vCPUs (Intel Xeon)."]}